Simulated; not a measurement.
{"formula": "HfTa(AsO4)3", "space_group": "R3c", "property": "refractive index and optical absorption", "method": {"name": "r²SCAN by independent particles, moved to HSE06's gap, without excitons, local fields, phonons or spin–orbit coupling", "program": "dft", "known_error": "In our tests on 54 crystals with direct gaps over 1.2 eV, it missed the refractive index measured below the gap by 3% on average, while Abbe numbers were about a quarter too high, and absorption near the edge was often only half the measured."}, "notes": ["The onsets share the error of HSE06's gap. In our tests on 35 oxides of early transition metals to which it gave over 4 eV, HSE06's gap was always wider than the measured one, mostly an edge of absorption, by 1.0 eV on average.", "Coordinates of k are in the reciprocal axes of the conventional cell.", "The remaining notes are on the crystal's structure and ground state.", "In a wide-gap oxide of Ti, V, Nb, Ta, Mo or W, the gap in r²SCAN is typically 0 to 15% below the measured edge of absorption, by our tests."], "structure": {"cell": {"a": 9.027, "c": 23.809}, "sites": [["Hf", "6a", 0, 0, 0.0026], ["Ta", "6a", 0, 0, 0.2151], ["As", "18b", 0.0588, 0.3837, 0.2764], ["O", "18b", 0.0431, 0.2002, 0.5542], ["O", "18b", 0.0507, 0.196, 0.2624], ["O", "18b", 0.152, 0.469, 0.6232], ["O", "18b", 0.1899, 0.4666, 0.3326]], "relaxed_in": "r²SCAN", "starting_structure": "a guess, made by putting other elements into another crystal's structure, and relaxing or resizing it with learned potentials"}, "values": {"refractive_index_at_long_wavelengths": 1.71, "electronic_permittivity": 2.91, "refractive_index_at_589_nm": 1.73, "birefringence_at_long_wavelengths": 0.001, "birefringence_at_589_nm": 0.001, "abbe_number": 41, "onset_of_direct_absorption_at_1_per_μm_eV": 5.89, "onset_above_band_gap_eV": 0.12, "onset_of_direct_absorption_at_10_per_μm_eV": 6.12, "direct_absorption_at_589_nm_per_μm": 0, "efficiency_of_an_ideal_solar_cell_0.5_μm_thick_by_direct_absorption_percent": 0.0}, "ground_state": {"method": "r²SCAN", "program": "dft", "energy_above_hull_meV_per_atom": 0, "magnetic_order": "none"}, "notes_on_the_results": {"notes": ["Every transition is moved up by 1.21 eV, which makes the least direct gap 5.78 eV, as in HSE06. That is also its band gap, to within 0.02 eV.", "The transition across r²SCAN's least direct gap, at the zone-boundary point k = (0, 0.5, 1), is weak: its Kane energy 2|p|²/m is 0.07 eV, as a mean over polarisations (0.01 across c and 0.18 along c). The first transition at that point whose mean Kane energy is 1 eV or more lies 0.88 eV higher.", "Some polarisation reaches 1 per μm at 5.81 eV, and at 5.93 eV all of them do, a spread of 0.12 eV. By axis, it is first reached at 5.93 eV across c and 5.81 eV along c.", "Up to 13 eV, the mean ε₂, smoothed by 0.1 eV, has peaks of 3.6 at 7.8 eV, 3.7 at 8.4 eV and 3.6 at 11.6 eV.", "Spin–orbit coupling, which is left out, narrows the band gap by 0.06 eV, but hardly changes the least direct one."]}, "run_times": {"this_property": ["HSE06 single point (34 atoms, 2×2×2 k-mesh): 21 s on 16 vCPUs (AMD EPYC).", "r²SCAN single point with independent-particle optics (34 atoms, 3×3×3 k-mesh, 290 bands, k·p interpolation between the k-points): 2.5 min on 4 vCPUs (AMD EPYC).", "r²SCAN single point with independent-particle optics (34 atoms, 3×3×3 k-mesh, 1 k-point for the optics, 89 empty bands): 69 s on 4 vCPUs (AMD EPYC).", "Together these used 20 vCPU-minutes."]}}